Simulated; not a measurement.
{"formula": "Mg6InSn12", "space_group": "R-3", "property": "electric field gradients and quadrupole couplings", "method": {"name": "r²SCAN", "program": "dft", "known_error": "In our tests on 74 crystals, 83 quadrupole couplings of various elements lay typically 10% from the measured ones, and within 25% four times in five, though small ones can be far off."}, "notes": ["The gradients are for atoms at rest. Vzz is the tensor's principal value of largest size. A coupling is the size of eQVzz/h, for the isotope's tabulated quadrupole moment Q (Stone, IAEA, INDC(NDS)-0833, 2021). A site's number counts its element's sites in the structure's order.", "Spin–orbit coupling is left out, which can move the gradients at and beside In and Sn. In our tests it moved some heavy elements' by next to nothing, and Bi's in Bi₂Se₃ by over half.", "The remaining notes are on the crystal's structure and ground state.", "r²SCAN puts grey tin, the reference for Sn, about 0.1 eV per atom too far below white tin, the metal (against the real difference in Mehl et al., arXiv:2010.07168). So a metal's formation energy can be about 0.1 eV too high for each Sn atom, as our fit to measured intermetallics also finds, with a wide scatter. That changes its energy above the hull only where elemental Sn is a competing phase."], "caution": "Some of these results are doubtful; see the notes after them.", "structure": {"cell": {"a": 11.049, "c": 13.783}, "sites": [["Mg", "18f", 0.0231, 0.4301, 0.7093], ["In", "3a", 0, 0, 0], ["Sn", "18f", 0.0274, 0.1929, 0.825], ["Sn", "18f", 0.05, 0.8509, 0.4015]], "relaxed_in": "r²SCAN", "starting_structure": "a calculated one from the Alexandria database"}, "values": {"sites": {"Mg": {"Vzz_1e21_V_per_m2": 0.51, "asymmetry": 0.61, "isotope": "25Mg", "quadrupole_coupling_size_MHz": 2.45, "highest_NQR_line_MHz": 0.693}, "In": {"Vzz_1e21_V_per_m2": 6.16, "asymmetry": 0.0, "Vzz_axis": "along c", "isotope": "115In", "quadrupole_coupling_size_MHz": 115, "highest_NQR_line_MHz": 19.2}, "Sn1": {"Vzz_1e21_V_per_m2": 4.59, "asymmetry": 0.83}, "Sn2": {"Vzz_1e21_V_per_m2": -8.54, "asymmetry": 0.42}}}, "ground_state": {"method": "r²SCAN", "program": "dft", "energy_above_hull_meV_per_atom": 205, "magnetic_order": "none"}, "notes_on_the_results": {"notes": ["By Löwdin's projections, In's p orbital along the axis of Vzz holds 0.63 electrons, and the two across it 0.90 each on average. These counts move charge from anions to cations, so they compare only between sites with like neighbours, and to about 0.03 electron. In our tests such counts followed large changes of a gradient, but not always those of about 10%.", "At Mg, Sn1 and Sn2, a coarser mesh of k-points may change the gradient by up to a quarter, or by 0.04 × 10²¹ V/m² where it is small.", "Where the asymmetry is near 1, Vzz's sign and axis say little."]}, "run_times": {"this_property": ["r²SCAN single point with electric field gradients, 2 runs (19 atoms): 16 s (196 k-points) and 26 s (432 k-points) on 16 vCPUs (Intel Xeon).", "r²SCAN single point (19 atoms, 196 k-points): 34 s on 16 vCPUs (Intel Xeon).", "Together these used 20 vCPU-minutes."]}}